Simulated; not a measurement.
{"formula": "CaSb10O10S6", "space_group": "C2/c", "property": "band gap", "method": {"name": "HSE06, without phonons or spin–orbit coupling, but for the values that name the coupling", "program": "dft", "known_error": "In our tests on 150 semiconductors to which it gave 1 to 4 eV, HSE06 missed the measured gap by 0.3 eV on average, and was up to about 1 eV too narrow in ionic ones."}, "notes": ["HSE06's band edges were sought on its k-mesh, at points where the ground state's bands lie at or near their edges, and where its own levels pointed to a narrower gap. So a place that symmetry doesn't fix is usually taken from those bands, and is only rough.", "The change that spin–orbit coupling makes to the gap is from HSE06 made self-consistent with it.", "Coordinates of k are in the reciprocal axes of the conventional cell."], "structure": {"cell": {"a": 25.599, "b": 5.721, "c": 17.142, "beta": 117.58}, "sites": [["Ca", "4e", 0, 0.0513, 0.25], ["Sb", "8f", 0.0484, 0.4932, 0.9096], ["Sb", "8f", 0.0601, 0.056, 0.0836], ["Sb", "8f", 0.097, 0.3885, 0.7501], ["Sb", "8f", 0.1638, 0.1131, 0.4503], ["Sb", "8f", 0.2261, 0.4095, 0.1324], ["O", "8f", 0.0242, 0.1698, 0.4815], ["O", "8f", 0.0298, 0.3844, 0.1796], ["O", "8f", 0.0438, 0.1439, 0.6637], ["O", "8f", 0.0615, 0.2808, 0.8251], ["O", "8f", 0.0824, 0.2451, 0.3717], ["S", "8f", 0.1723, 0.0722, 0.3119], ["S", "8f", 0.1751, 0.2533, 0.6417], ["S", "8f", 0.2043, 0.4836, 0.9742]], "relaxed_in": "r²SCAN", "starting_structure": "a measured one from the Crystallography Open Database"}, "values": {"band_gap_eV": 2.5, "gap_type": "indirect, but nearly direct", "valence_top_at": "near k = (0.7, 0.45, −0.07)", "conduction_bottom_at": "near k = (0.06, 0.43, −0.11)", "least_direct_gap_eV": 2.52, "least_direct_gap_at": "zone-boundary point k = (0.5, 0.5, 0)", "band_gap_with_spin_orbit_eV": 2.46, "least_direct_gap_with_spin_orbit_eV": 2.47}, "ground_state": {"method": "r²SCAN", "program": "dft", "energy_above_hull_meV_per_atom": 0, "band_gap_eV": 2.03, "band_gap_with_spin_orbit_eV": 1.99, "magnetic_order": "none"}, "notes_on_the_results": {"notes": ["At their nearest, the two edges' k-points lie 0.16 Å⁻¹ apart."]}, "run_times": {"this_property": ["HSE06 single point with band energies, 2 runs (54 atoms, 5 k-points): 68 s (bands at 3 k-points) and 2.1 min (bands at 8 k-points) on 32 vCPUs (AMD EPYC).", "HSE06+SOC single point with band energies (54 atoms, 5 k-points, bands at 3 k-points): 13 min on 32 vCPUs (AMD EPYC).", "Together these used 8.8 vCPU-hours."]}}